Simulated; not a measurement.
{"film": "amorphous In₂O₃", "defect": "an added O₂ molecule", "series": "O₂ molecules in amorphous In₂O₃, from site to site", "method": "Plane-wave PAW DFT in our DFT code, at the one k-point (¼, ¼, ¼) and at the film's own fixed lattice. r²SCAN found the structures, with the middle of a smooth cutoff at 330 eV in the searches and then at 540 eV. HSE06, DD-PBE0 and HISS are single points at those structures, at 510 eV. DD-PBE0 has 1/ε∞ = 0.243 of exact exchange, by the film's calculated ε∞, and HISS is a double range-separated hybrid. An even number of electrons was relaxed without spin, and then tested for a lower magnetic state in r²SCAN, but not in the hybrids. \"HSE06, relaxed\" is no single point, but has each structure converged again in HSE06. At each charge DFT relaxed starting structures about the site. Where a first round of those gave a form of the wanted sort, with an even number of electrons, a learned potential proposed more. The lowest form of that sort was taken, which needn't be the lowest in the cell. Where hops were searched, it then settled, step by step, into any lower minimum that it reaches with its charge kept, either over less than 0.2 eV or, if that minimum is no hop away, by a way no higher than its lowest hop. The film wasn't annealed about it. The two added O stay bonded: as a molecule at 0, a superoxide at −1 and a peroxide at −2. Unlike other even forms, the molecule was relaxed with spin, as a triplet, and has to keep at least 1.4 of its spin of 2 on its own atoms. Two separate added O may lie lower, and so may the charge −4, as two oxide ions. The first starts lay within about 3.5 Å of the chosen O, and were followed wherever they relaxed to. No dispersion correction was added, which would lower a molecule's energy in the film. Its turning and rattling are treated as harmonic vibrations, which is crude in a wide void. A formation energy has the Fermi level at the same method's conduction edge, counts O from ½O₂ at rest, and has Kumagai and Oba's correction for a charge's images. A level (q/q′) is the Fermi level at which those charges' lowest forms tie. Unless they say otherwise, levels are counted from the same method's conduction edge in the perfect cell, with its atoms at rest, so a positive one is in the band. The valence edge is that cell's highest filled level, and a level under it means that the holes would rather be in the band. Two charges' forms may lie at different places, and what is calculated from both then includes the energy of that move. The edges are from a 2×2×2 mesh through Γ. Electrons that spread over more than a quarter of the atoms are the band's, and give no value. Atoms' charges and spins, lengths and harmonic wavenumbers are r²SCAN's, the last with all but the defect's own atoms held. A free energy adds the ideal gases, those atoms' modes and an O₂'s spin states, less the chosen O's three modes for each O of the film that those atoms include or replace, and no other change in the film's vibrations or edges. To see whether the glass itself had relaxed, each of r²SCAN's forms was undone and relaxed, which can miss a gain. A form one hop away wasn't, and may include one. It's the end of a hop that was recorded, and others may end lower. In, Ga and Zn count as bonded to O, F or N within 2.65, 2.35 and 2.5 Å, and to Cl within 0.35 more. Two anions are bonded within 2.1 Å, or 2.3 with Cl. A metal's count of O leaves out an added O₂. Its bond to O is broken or made if it passes that length by 0.15 Å on both sides. Coordinates are in Å from the middle of the defect's anions, or from the O that has most of a lone hole, as are a form's distances to the chosen site and to other forms. The film's change leaves out any atom that is added or taken out, with its bonds.", "film's_making": "The film is modelled by 7 cubic, periodic and stoichiometric cells of 180 atoms, with no surface and no hydrogen of their own. A learned potential cooled each from a melt, at 30 K/ps from 1,900 to 700 K, at no pressure. Most compositions were cooled more slowly, but those like this one then tend to crystallise. 5 more of this film's cells were dropped for beginning to crystallise. r²SCAN relaxed the cells to zero pressure, though a cube keeps a shear stress of about 1 GPa, and aged them: it put a vacancy (neutral, and +2) or a proton at each O, or a hydride beside each metal atom, relaxed, undid that and relaxed again, and kept any form that was over 0.04 eV lower with no O–O or metal–metal bond. A wider search can still find lower ones. A sputtered or ALD film isn't made so, and its structure may differ.", "known_errors": "At 30 sites of ten such defects in three compositions, r²SCAN's search was repeated with up to twice the starts and other random shakes. Of their 55 forms, 51 kept their energy within 0.05 eV. The other four differed by 0.3 to 0.5 eV (20 to 35% of r²SCAN's mean gap), two each way, so a search can miss a lower form. In cells four times as large, relaxed again in r²SCAN at the lower cutoff and with no new search, 55 formation energies moved by 0.13 eV, and 39 levels by 0.12 (root mean squares; both about 9% of that gap). Those of charged added O, of two holes and of two trapped electrons moved by up to 0.5. At the same structures, 16 r²SCAN levels differed in VASP by 0.04 eV, and 47 formation energies by 0.08 (root mean squares; 3 and 6% of that gap). From each method's conduction edge, 27 two-electron levels of added O, and of N, F or Cl in an O's place, lay on average 0.60 eV higher in r²SCAN than in the RPA with G₀W₀'s edge, and 0.42 higher in HSE06 (20 and 14% of G₀W₀'s gap). DD-PBE0's and HISS's differed from the RPA's by 2 and 4% of it (root mean squares).", "lab_check": "No energy or level of this defect in an amorphous film was compared with a measurement, so those and their trends with composition are unchecked. We found no sound measured energy of a peroxide of In, Ga or Zn. In crystals, the enthalpies of making Li₂O₂, SrO₂ and BaO₂ from their metals' oxides and O₂ were compared with measured ones, at 298 K and with r²SCAN's harmonic modes. HSE06's were too high by 0.29 eV for each added O (a root mean square; 49% of their size), which misses our bar of 0.2 eV, DD-PBE0's by 49%, HISS's by 41% and r²SCAN's by 27%. HSE06's changes between metals were off by 17% of the measured changes, within our bar of 50%. HSE06's gap of amorphous InGaZnO₄ is 21% under measured ones, and DD-PBE0's and HISS's are 8 to 9% over.", "cell": {"atoms": "In72 O108", "side_Å": 13.55, "film's_density_g/cm³": 6.77}, "site": "cell 2, site 115, an O that was chosen beside its cell's widest void", "cell's_gap_eV": {"r²SCAN": 1.09, "HSE06": 2.04, "DD-PBE0": 2.66, "HISS": 2.96, "HSE06, relaxed": 2.1}, "calculated_static_permittivity_in_the_correction": 15.9, "charges": [{"charge": "0", "starting_structures": "28, of which 5 shared their charge with a band, or had another spin on the molecule", "it_is": "a triplet O₂ molecule", "bonds": ["O–O at 1.209 Å"], "its_anions": [{"atom": "O", "its_metals_(and_how_many_O_each_has)": "none", "Bader_charge_e": -0.05, "spin": 0.91}, {"atom": "O", "its_metals_(and_how_many_O_each_has)": "In at 2.62 Å (5 O)", "Bader_charge_e": -0.13, "spin": 0.84}], "from_the_chosen_site_Å": 2.56, "film's_change": {"furthest_move": "O by 0.71 Å", "move_over_0.5_Å": "2 O", "bonds_made": "2 In–O"}, "its_own_atoms'_wavenumbers_cm⁻¹": [1528, 241, 192, 168, 150, 122], "formation_energy_eV": {"r²SCAN": 0.89, "HSE06": 1.4, "DD-PBE0": 1.39, "HISS": 1.36, "HSE06, relaxed": 1.39}, "to_add_for_a_free_energy_eV": {"against": "0.2 bar of O₂", "100 °C": 0.65}}, {"charge": "−1", "starting_structures": "14", "it_is": "a superoxide ion", "bonds": ["O–O at 1.322 Å"], "its_anions": [{"atom": "O", "its_metals_(and_how_many_O_each_has)": "In at 2.17 Å (5 O), In at 2.32 Å (6 O)", "Bader_charge_e": -0.51, "spin": 0.34}, {"atom": "O", "its_metals_(and_how_many_O_each_has)": "In at 2.46 Å (5 O)", "Bader_charge_e": -0.29, "spin": 0.54}], "from_the_chosen_site_Å": 3.14, "film's_change": {"furthest_move": "O by 0.64 Å", "move_over_0.5_Å": "1 O", "bonds_made": "2 In–O"}, "atoms_within_3.5_Å_xyz": "O 0.52 -0.33 -0.24; O -0.52 0.33 0.24; In 0.68 -0.50 -2.40; O 0.80 2.51 0.25; In 1.57 -2.09 0.83; O -0.34 -2.74 0.06; In -2.19 0.86 -1.48; O -0.31 1.44 -2.50; O 2.04 -0.25 2.06; O -1.52 -1.05 -2.26; O 2.37 0.90 -1.75; O -3.11 -0.48 -0.08; In 1.39 1.94 2.21; O -1.75 -1.20 2.47; In 3.36 0.60 0.08; In 1.27 2.68 -1.76", "its_own_atoms'_wavenumbers_cm⁻¹": [1153, 478, 280, 259, 222, 180], "highest_filled_Kohn–Sham_level,_where_it's_over_the_valence_edge_and_lies_at_the_defect,_from_the_conduction_edge_eV": {"r²SCAN": -0.28, "HSE06": -1.36, "DD-PBE0": -1.99, "HISS": -2.42, "HSE06, relaxed": -1.52}, "formation_energy_eV": {"r²SCAN": 0.99, "HSE06": 1.4, "DD-PBE0": 1.1, "HISS": 0.94, "HSE06, relaxed": 1.31}, "of_which_the_images'_correction_in_r²SCAN_eV": 0.06, "to_add_for_a_free_energy_eV": {"against": "0.2 bar of O₂", "100 °C": 0.72}}, {"charge": "−2", "starting_structures": "49", "it_is": "a peroxide ion", "bonds": ["O–O at 1.472 Å"], "its_anions": [{"atom": "O", "its_metals_(and_how_many_O_each_has)": "In at 2.16 Å (4 O), In at 2.22 Å (4 O), In at 2.62 Å (6 O)", "Bader_charge_e": -0.74}, {"atom": "O", "its_metals_(and_how_many_O_each_has)": "In at 2.20 Å (4 O), In at 2.23 Å (5 O)", "Bader_charge_e": -0.66}], "from_the_chosen_site_Å": 3.3, "film's_change": {"furthest_move": "O by 1.61 Å", "move_over_0.5_Å": "6 O", "bonds_broken": "6 In–O", "bonds_made": "3 In–O"}, "its_own_atoms'_wavenumbers_cm⁻¹": [864, 541, 433, 345, 271, 248], "highest_filled_Kohn–Sham_level,_where_it's_over_the_valence_edge_and_lies_at_the_defect,_from_the_conduction_edge_eV": {"r²SCAN": -0.43, "HSE06, relaxed": -1.46}, "formation_energy_eV": {"r²SCAN": 0.72, "HSE06": 0.88, "DD-PBE0": 0.31, "HISS": -0.15, "HSE06, relaxed": 0.77}, "of_which_the_images'_correction_in_r²SCAN_eV": 0.35, "to_add_for_a_free_energy_eV": {"against": "0.2 bar of O₂"}}], "between_the_charges'_forms_in_r²SCAN_Å": {"0 and −1": 0.9, "0 and −2": 5.8, "−1 and −2": 6.4}, "levels_from_the_conduction_edge_eV": {"(0/−2)": {"r²SCAN": -0.08, "HSE06": -0.26, "DD-PBE0": -0.54, "HISS": -0.75, "HSE06, relaxed": -0.31}, "(0/−1)": {"r²SCAN": 0.1, "HSE06": 0.0, "DD-PBE0": -0.28, "HISS": -0.42, "HSE06, relaxed": -0.08}, "(−1/−2)": {"r²SCAN": -0.26, "HSE06": -0.53, "DD-PBE0": -0.8, "HISS": -1.09, "HSE06, relaxed": -0.54}}, "correlation_energy_U,_the_second_electron's_level_less_the_first's_eV": {"r²SCAN": -0.36, "HSE06": -0.53, "DD-PBE0": -0.51, "HISS": -0.67, "HSE06, relaxed": -0.46}, "stablest_of_these_charges_at_the_conduction_edge,_before_any_hop": {"r²SCAN": "−2", "HSE06": "−2", "DD-PBE0": "−2", "HISS": "−2", "HSE06, relaxed": "−2"}, "those_methods_agree_on_it": true, "notes": ["At charge −1, in r²SCAN, the highest filled level lies over the conduction edge or within 0.3 eV of it, so in a larger cell the band may take its electrons."], "note_on_the_runs": "A run of rough relaxations has up to four, with the time of all and the steps of the longest.", "run_times": ["rough r²SCAN relaxations of a search, in our DFT code, 8 runs (180 to 182 atoms): 54 to 3,568 s each on 8 vCPUs (AMD EPYC, Intel Xeon).", "rough r²SCAN relaxations of a search, in our DFT code, 32 runs (180 to 182 atoms): 83 to 1,343 s each on 4 vCPUs (AMD EPYC, Intel Xeon).", "relaxations with a learned potential, and not DFT, 2 runs (182 atoms): 9 s each on one shared H100.", "r²SCAN relaxation and single point, in our DFT code (182 atoms): 371 s on 16 vCPUs (AMD EPYC).", "single points in HSE06, DD-PBE0, HISS, with the search for lower states, in our DFT code, 3 runs (182 atoms): 62 to 203 s each on one H100.", "HSE06 relaxation and single point, in our DFT code, 2 runs (182 atoms): 26 to 96 s each on one H100.", "r²SCAN force constants by finite differences, in our DFT code, 4 runs (180 to 182 atoms): 488 to 1,844 s each on 8 vCPUs (AMD EPYC 9755, Intel Xeon).", "r²SCAN relaxation and single point, in our DFT code, 3 runs (180 to 182 atoms): 180 to 351 s each on 8 vCPUs (AMD EPYC).", "HSE06 relaxation and single point, in our DFT code (182 atoms): 1,757 s on 16 vCPUs (AMD EPYC 9R45).", "the molecule O₂ in each method, in our DFT code (2 atoms): 53 s on one H200.", "single points in HSE06, DD-PBE0, HISS, with the search for lower states, in our DFT code (180 atoms): 42 s on one H200.", "HSE06 relaxation and single point, in our DFT code (180 atoms): 24 s on one H200.", "single points in r²SCAN, HSE06, DD-PBE0, HISS, with the search for lower states, in our DFT code (180 atoms): 145 s on one H200.", "single points in HSE06, with the search for lower states, in our DFT code (180 atoms): 43 s on one H200."]}